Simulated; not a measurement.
{"formula": "Mg2ZnAs2", "space_group": "Ibam", "property": "relaxed structure and formation energy", "method": {"name": "r²SCAN", "program": "dft", "known_error": "On compounds other than oxides and halides in our tests, it missed measured formation enthalpies by 0.06 eV per atom and volumes by 1.6% on average. Its competing phases and elements may have used any of our builds. Put on one zero, their energies agreed within 0.13 meV per atom in nine of ten, but about one magnetic run in fifty ended in another state."}, "notes": ["A learned potential took the relaxation's first steps, and DFT finished it. No distortion of lower symmetry was looked for, except any that an order of spins or orbitals brings, so the crystal may be unstable against one.", "The hull is built from a list of measured and predicted phases of these elements, in the same method. Most of those were relaxed by a learned potential and then loosely by DFT, which in a few left the potential's cell as it was.", "The formation energy is relative to hcp Mg, hcp Zn and black As (not its usual form)."], "caution": "Some of these results are doubtful; see the notes after them.", "values": {"formation_energy_eV_per_atom": -0.53, "energy_above_hull_meV_per_atom": 83, "cohesive_energy_eV_per_atom": 2.66, "band_gap_eV": 0.25, "gap_is_direct": false, "least_direct_gap_eV": 0.3, "density_g_per_cm3": 4.44, "volume_Å3_per_atom": 19.73, "magnetic_order": "none", "dimensions_of_bonding": 3, "is_polar": false, "nearest_neighbours_Å": {"Zn–As": 2.53, "Mg–As": 2.67}, "neighbours": {"Mg": "5 As at 2.67 to 2.96 Å and 2 Zn at 3.00 Å", "Zn": "4 As at 2.53 Å, 2 Zn at 2.77 Å and 4 Mg at 3.00 Å [ZnAs₄ tetrahedron, angles 104 to 114°]", "As": "2 Zn at 2.53 Å and 5 Mg at 2.67 to 2.96 Å"}, "shortest_distances_of_other_pairs_Å": {"Mg–Mg": 3.42}, "lowest_mixture_of_other_formulas": [{"formula": "Mg3As2", "space_group": "Ia-3", "share_of_atoms": 0.5, "formation_energy_eV_per_atom": -0.794, "structure_is_from": "the Materials Project"}, {"formula": "MgZn2As2", "space_group": "P-3m1", "share_of_atoms": 0.5, "formation_energy_eV_per_atom": -0.433, "structure_is_by_analogy": true}], "energy_above_that_mixture_meV_per_atom": 83}, "structure": {"cell": {"a": 6.477, "b": 11.012, "c": 5.532}, "sites": [["Mg", "8j", 0.1549, 0.368, 0], ["Zn", "4a", 0, 0, 0.25], ["As", "8j", 0.242, 0.1299, 0]], "relaxed_in": "r²SCAN", "before_relaxation": {"source": "a guess, made by putting other elements into another crystal's structure, and relaxing or resizing it with learned potentials", "space_group": "Ibam", "cell": {"a": 6.451, "b": 11.047, "c": 5.49}, "sites": [["Mg", "8j", 0.1594, 0.369, 0], ["Zn", "4a", 0, 0, 0.25], ["As", "8j", 0.2436, 0.1297, 0]]}}, "notes_on_the_results": {"notes": ["With a gap as narrow as this crystal's, r²SCAN can put the wrong valley lowest, as it does in Ge.", "Through its 5 As, Mg shares edges with 7 Mg and 2 Zn, and corners with 6 Mg (Mg–As–Mg 102 to 179°) and 6 Zn. Through its 4 As, Zn shares edges with 4 Mg and 2 Zn, and corners with 12 Mg.", "Another structure of this formula, one from the Materials Project in space group P3m1, lies 74 meV per atom below the crystal. That structure has a formation energy of −0.604 eV per atom and 20.0 Å³ per atom, and is listed with 5 atoms in its primitive cell. On its own mesh of k-points, that structure's gap is 1.2 eV in r²SCAN.", "The relaxed crystal is itself among the listed phases, one built by analogy with a form of Ba₂ZnAs₂.", "No moments survive from a start with parallel spins.", "The band gap is indirect, from a point near k = (0, 0.54, 0.27) to a point near k = (0, 0.16, 0). The least direct gap lies at a point near k = (0, 0.07, 0). Here k is in the reciprocal axes of the conventional cell.", "In r²SCAN, a gap as narrow as this crystal's is often half the real one, or less."]}, "run_times": {"relaxation_and_ground_state": ["The learned potential PET-MAD, first guess at the structure, which DFT may not use (10 atoms): 14 s on 4 vCPUs (AMD EPYC).", "r²SCAN single point, 5 runs (10 atoms): from 5 s (72 k-points, light settings) to 12 s (256 k-points) on 4 vCPUs (AMD EPYC), summing to 44 s.", "r²SCAN relaxation (10 atoms, 120 k-points, 7 steps): 16 s on 4 vCPUs (AMD EPYC).", "r²SCAN single point with band energies (10 atoms, 128 k-points, bands at 115 k-points): 8 s on 16 vCPUs (AMD EPYC).", "r²SCAN single point with band energies, 4 runs (10 atoms, 128 k-points): from 10 s (bands at 15 k-points) to 11 s (bands at 8 k-points) on 4 vCPUs (AMD EPYC), summing to 42 s.", "Together these used 9.9 vCPU-minutes."]}}